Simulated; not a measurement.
{"formula": "Mg3Te2Se", "space_group": "Cc", "property": "point defect", "of": {"defect": "N on Te's site", "site": ["Te", "4a", 0.3874, 0.254, 0.6392]}, "method": {"name": "HSE06 supercell at one k-point, with the atoms held where r²SCAN+rVV10 left them after a search in PBEsol, and corrected for its size", "program": "VASP 6.6.1, with our DFT code for the band gap and the permittivities, and pydefect 0.10.1 for the correction", "known_error": "Only two deep acceptors' levels were checked, which were 0.06 and 0.13 eV deeper than measured; it binds localised holes less deeply than our study in r²SCAN, by up to 2 eV in the widest gaps."}, "notes": ["Charges from +1 to −1 were calculated, in a supercell of 48 atoms whose images lie 11.7 Å apart. There, at one mean-value k-point, away from Γ, VASP relaxed nine defect structures with PBEsol, and then, with r²SCAN+rVV10, the best at each charge that the defect held. A relaxation stops, often at its first step in the second functional, once it is predicted to gain under 4 meV more in the first or 8 meV in the second, and that gain is counted. One that runs out of steps may have up to 50 meV left. The size correction (after Kumagai and Oba) uses a static permittivity of 7.1. Of two sites it is on the one that is lowest at a charge of −1, by 0.01 eV in PBEsol. Its other charges were started only there, and on another site its levels may differ.", "Only the nearest neighbours are listed, so longer bonds may be left out.", "The remaining notes are on the crystal's structure and ground state.", "The gap in r²SCAN+rVV10 is typically 20 to 30% too narrow, by our tests.", "With spin–orbit coupling a gap in r²SCAN+rVV10 is usually too narrow, so it needn't be nearer the real one than the gap without."], "caution": "Some of these results are doubtful; see the notes after them.", "structure": {"cell": {"a": 7.672, "b": 13.301, "c": 7.658, "beta": 109.33}, "sites": [["Mg", "4a", 0, 0.0735, 0], ["Mg", "4a", 0.0055, 0.239, 0.5225], ["Mg", "4a", 0.0302, 0.416, 0.023], ["Te", "4a", 0.3851, 0.0843, 0.1393], ["Te", "4a", 0.3874, 0.254, 0.6392], ["Se", "4a", 0.3868, 0.4202, 0.1406]], "relaxed_in": "r²SCAN+rVV10", "starting_structure": "a calculated one from the Alexandria database"}, "values": {"host_band_gap_eV": 3.2, "stable_charges": [0, -1], "further_charges_may_be_stable": true, "transition_levels": [{"charges": "0/-1", "above_valence_band_eV": null, "below_conduction_band_eV": null}]}, "ground_state": {"method": "r²SCAN+rVV10", "program": "our DFT code", "energy_above_hull_meV_per_atom": 18, "magnetic_order": "none"}, "notes_on_the_results": {"notes": ["VASP then ran HSE06 on two of the defect's structures and on the perfect cell, with the atoms held. Those are the states that were stable in r²SCAN or might become so, and the hybrid hasn't tested any other charge. The valence-band top is the perfect cell's highest level, moved by r²SCAN's step from its k-point to the true top, and the gap of 3.2 eV is HSE06's by our DFT code. These values leave out spin–orbit coupling, which narrows the ground state's gap by 0.19 eV.", "As the Fermi level rises through the gap, the defect's charge goes from 0 to −1. (0/−1) isn't settled: at a charge of 0, the study in r²SCAN, with self-interaction taken out, traps its hole, and the hybrid binds it less than that study does, and by under 0.6 eV if at all, on a structure from that study. It isn't known whether the defect can turn positive.", "Counting from the valence-band top, the study from r²SCAN+rVV10's energies, in the same gap, has (0/−1) at 0.81 eV. That study's energy at a charge of 0 isn't plain r²SCAN's, whose self-interaction tends to spread a carrier. The trapped hole's energy is taken from its orbital, as calculated in the same structure without that carrier.", "At a charge of −1, it has 4 Mg at 2.05 Å, where Te had 4 Mg at 2.78 Å, and 4 Mg atoms have moved 0.7 to 0.8 Å towards the defect's site.", "With self-interaction taken out, the study in r²SCAN traps a hole 0.81 eV from the valence-band top, at a charge of 0. Methods can differ by half an eV or more on such a carrier, even on one structure.", "These further numbers aren't settled. A state at a charge of 0 isn't counted, since a carrier is bound less than in r²SCAN with its self-interaction taken out. If it is counted, then by HSE06's own states, at 0 and −1, (0/−1) lies 0.44 eV above the valence-band top.", "No starting structure put a second hole into the first one's distortion, so a state with two may lie lower than any here, which would deepen its level or add one.", "HSE06 often makes so wide a gap too narrow, by a few tenths of an eV or, in the widest, by over 2 eV, so levels may lie further from one edge or both than is given, and one just inside the true gap may be missed."]}, "run_times": {"this_property": ["Our DFT code, r²SCAN single point, 2 runs (12 atoms): 9 s (3×3×3 k-mesh) and 24 s (5×5×5 k-mesh) on 4 vCPUs (AMD EPYC).", "Our DFT code, r²SCAN single point with band energies (12 atoms, 3×3×3 k-mesh, bands at 72 k-points): 13 s on 16 vCPUs (AMD EPYC).", "Our DFT code, r²SCAN single point with band energies (12 atoms, 3×3×3 k-mesh, bands at 13 k-points): 17 s on 4 vCPUs (AMD EPYC).", "Our DFT code, HSE06 single point with band energies (12 atoms, 20 k-points, bands at 2 k-points): 1.7 min on 16 vCPUs (AMD EPYC).", "Our DFT code, r²SCAN single point with band energies (12 atoms, 4×4×4 k-mesh, bands at 4 k-points): 24 s on 4 vCPUs (AMD EPYC).", "Our DFT code, r²SCAN DFPT Γ-point phonons, permittivity and Born charges with their ground state (12 atoms, 3×3×3 k-mesh, further k-points of its own for the field's response): 80 s on 16 vCPUs (AMD EPYC).", "pydefect, finite-size charge corrections, 17 runs: 2 to 4 s each on 4 vCPUs (AMD EPYC), summing to 49 s.", "Its runs, timed or not, include those on the perfect crystal, and the semilocal search for the defect's structures."]}}